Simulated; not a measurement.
{"formula": "NaInPo2", "space_group": "I4/mcm", "property": "spin–orbit splittings at the band edges", "method": {"name": "r²SCAN with spin–orbit coupling", "program": "dft", "known_error": "In our tests on 11 semiconductors with no atom heavier than tellurium, r²SCAN's split-off energies were typically 5% under the measured ones (in Carrier and Wei, arXiv:cond-mat/0403409), while its gaps are usually too narrow, and its spin splittings have had only one test against measurement (Sakano et al., arXiv:1205.3005)."}, "notes": ["The bands, and so the gap, were made self-consistent with spin–orbit coupling, with no atom moved.", "The crystal has an inversion, which with time reversal keeps every level twofold, so no band's spins are split.", "Coordinates of k are in the reciprocal axes of the conventional cell.", "The remaining notes are on the crystal's structure and ground state.", "Nearly all the compounds of Po from which the hull is built are copies of like elements' compounds, so a missing competing phase is likelier than usual.", "The ground state's two gaps alone don't show whether spin–orbit coupling has inverted the bands.", "Without spin–orbit coupling, the gap in r²SCAN+rVV10 of a compound of Pb, Bi or Po can be far wider than the real one, as it is in PbTe and Bi₂Te₃.", "With spin–orbit coupling a gap in r²SCAN+rVV10 is usually too narrow, unless the bands are inverted, so it needn't be nearer the real one than the gap without."], "caution": "Some of these results are doubtful; see the notes after them.", "structure": {"cell": {"a": 8.48, "c": 7.331}, "sites": [["Na", "4a", 0, 0, 0.25], ["In", "4b", 0, 0.5, 0.25], ["Po", "8h", 0.1893, 0.6893, 0]], "relaxed_in": "r²SCAN+rVV10", "starting_structure": "a guess, made by putting other elements into another crystal's structure, with its cell estimated from like compounds, by learned potentials and a fit to DFT's volumes"}, "values": {"r²SCAN_gap_without_the_coupling_eV": 0.49, "r²SCAN_gap_with_the_coupling_eV": 0.13, "valence_top_at": "Γ", "conduction_bottom_at": "zone-boundary point k = (1, 0, 0)", "valence_spin_splitting_meV": 0, "valence_spin_splitting_coefficient_α_eV_Å": 0, "conduction_spin_splitting_meV": 0, "conduction_spin_splitting_coefficient_α_eV_Å": 0}, "ground_state": {"method": "r²SCAN+rVV10", "program": "dft", "energy_above_hull_meV_per_atom": 0, "magnetic_order": "none"}, "notes_on_the_results": {"notes": ["In so narrow a gap the coupling may have inverted the bands, which this calculation doesn't check.", "Without the coupling, neither edge is a threefold level that lies clear of the other bands, so no split-off energy is given."]}, "run_times": {"this_property": ["r²SCAN single point, 2 runs (8 atoms): 4 s (32 k-points) and 9 s (192 k-points) on 4 vCPUs (AMD EPYC).", "r²SCAN single point with band energies, 3 runs (8 atoms, 5×5×5 k-mesh): from 6 s (bands at 8 k-points) to 14 s (bands at 59 k-points) on 4 vCPUs (AMD EPYC), summing to 29 s.", "r²SCAN+SOC single point with band energies (8 atoms, 4×4×4 k-mesh, with a search for the band edges over many further k-points): 2.3 min on 16 vCPUs (Intel Xeon).", "Together these used 39 vCPU-minutes."]}}